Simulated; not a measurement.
{"formula": "Nb3Sn", "space_group": "Pm-3n", "property": "sound speeds, the Debye temperature, and rough estimates of the thermal conductivity", "method": {"name": "Christoffel's equation for sound, starting from the crystal as relaxed in PBE", "program": "dft", "run_in": "PBE", "by_quantity": ["Debye temperature, longitudinal speed of sound, transverse speed of sound: PBE, from the elastic constants"], "in_general": "The elastic constants, from strained cells in the ground state's own method, give the speeds and the Debye temperature. Cahill's model gives the conductivity of a glass, and Slack's formula a rough one for the crystal, with no scattering calculated and the anharmonicity guessed from Poisson's ratio. In our test on 51 measured crystals, with r²SCAN's elastic constants, Slack's was typically off by a factor of 2.6, either way. The ground state's own program gives the stresses. Our own scripts fit the elastic constants to them, and apply the published formulas."}, "structure": {"cell": {"a": 5.319}, "sites": [["Nb", "6c", 0.25, 0, 0.5], ["Sn", "2a", 0, 0, 0]], "relaxed_in": "PBE", "starting_structure": "a measured one from the Crystallography Open Database"}, "values": {"longitudinal_sound_speed_of_a_polycrystal_in_km/s": 4.82, "shear_sound_speed_of_a_polycrystal_in_km/s": 1.85, "Debye_mean_of_the_sound_speeds_in_km/s": 2.1, "highest_sound_speed_in_any_direction_in_km/s": 4.94, "lowest_sound_speed_in_any_direction_in_km/s": 1.72, "acoustic_impedance_of_a_polycrystal_in_MRayl": 42.3, "Debye_temperature_from_the_elastic_constants_in_K": 235, "least_lattice_thermal_conductivity_at_300_K_by_Cahill's_model_in_W/(m_K)": 0.62, "lattice_thermal_conductivity_at_300_K_by_Slack's_formula_in_W/(m_K)": null}, "notes_on_the_results": {"notes": ["Sound, from the elastic constants by the DFT code's PBE: in a polycrystal 4.82 km/s lengthwise and 1.85 in shear, from a bulk modulus of 164 GPa, a shear modulus of 30.1 GPa and a density of 8.77 g/cm³. Its acoustic impedance is 42.3 MRayl.", "The three waves' speeds in km/s are 4.94, 1.72 and 1.72 along a. Over all directions they range from 1.72 to 4.94.", "Debye temperature: 235 K, from a mean speed of 2.10 km/s, which is over the single crystal's directions and weights the slowest waves most.", "Cahill's model gives 0.62 W/(m K) at 300 K for the conductivity that its lattice would have as a glass, which is roughly the least that it could have.", "In PBE it is a metal, whose electrons carry and scatter heat, so Slack's estimate is left out."]}, "run_times": {"this_calculation": ["PBE relaxation in a fixed cell for the elastic constants, 2 runs (8 atoms, 13×13×13 k-mesh, 6 steps): 34 to 49 s each on 16 vCPUs (AMD EPYC)."]}}